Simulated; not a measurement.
{"formula": "CdCN3H6I3", "space_group": "Cc", "property": "orbital make-up of the electronic states", "method": {"name": "r²SCAN+rVV10, with Löwdin's projections of the states", "program": "our DFT code", "known_error": "In our tests on 61 crystals, our DFT code and VASP agreed within 0.05 eV on a centre and 1 point on a share nine times in ten, but another choice of orbitals often changes a share by 10 to 60% of itself, and typically moves a centre by 0.1 eV, or by 0.3 for an early metal's d and 0.7 for a metal's p."}, "notes": ["Our DFT code projects the states on free atoms' orbitals, made orthogonal by Löwdin's method, and our own script averages over energy, so counts and shares are approximate.", "A shell's centre is the mean energy of the middle 80% of its filled states, over all its element's atoms, and its marks are the means around their 10% and 90% points. Its count includes its share of the bonds, so a formally empty shell has one too.", "In our tests against measurement (in arXiv:1505.05245 and arXiv:2007.11150), r²SCAN put the d states of Zn and Cd 1.6 to 3.2 eV too high.", "Energies are from the valence-band top, and states are counted down to −12 eV, or −17 for Cd 4d. A shell may have gaps between its marks, so its centre is a mean and needn't be a level. Weight in a distant band can pull a mark far out, and the centre too.", "The shares of the highest filled and the lowest empty state are means over any states that are degenerate with them. Those within 0.3 eV can differ, since a flatter band nearby can outweigh that state.", "These states are calculated without spin–orbit coupling, which would split I 5p.", "The remaining notes are on the crystal's structure and ground state.", "The gap in r²SCAN+rVV10 is typically 20 to 30% too narrow, by our tests.", "With spin–orbit coupling a gap in r²SCAN+rVV10 is usually too narrow, so it needn't be nearer the real one than the gap without."], "caution": "Some of these results are doubtful; see the notes after them.", "values": {"filled_shells": {"Cd 4d": {"electrons_per_atom": 10.0, "centre_eV": -7.57, "lower_mark_eV": -7.7, "upper_mark_eV": -7.5}, "C 2p": {"electrons_per_atom": 1.8, "centre_eV": -7.1, "lower_mark_eV": -9.6, "upper_mark_eV": -5.7}, "N 2p": {"electrons_per_atom": 4.2, "centre_eV": -6.0, "lower_mark_eV": -10.3, "upper_mark_eV": -1.4}, "H 1s": {"electrons_per_atom": 0.5, "centre_eV": -8.27, "lower_mark_eV": -11.3, "upper_mark_eV": -6.8}, "I 5p": {"electrons_per_atom": 5.6, "centre_eV": -1.05, "lower_mark_eV": -2.6, "upper_mark_eV": -0.3}}, "shares_within_0.3_eV_of_the_valence_band_top_percent": {"I 5p": 96, "N 2p": 2, "Cd 4d": 1, "the rest": 1}, "shares_within_0.3_eV_of_the_conduction_band_bottom_percent": {"I 5p": 26, "H 1s": 4, "N 2p": 1, "the rest": 69}, "shares_of_the_highest_filled_state_percent": {"I 5p": 98, "N 2p": 1}, "shares_of_the_lowest_empty_state_percent": {"I 5p": 23, "H 1s": 5, "the rest": 71}}, "structure": {"cell": {"a": 8.247, "b": 16.188, "c": 8.092, "beta": 106.2}, "sites": [["Cd", "4a", 0, 0.0463, 0], ["C", "4a", 0.0376, 0.3182, 0.5825], ["N", "4a", 0.0177, 0.355, 0.431], ["N", "4a", 0.0175, 0.3611, 0.7153], ["N", "4a", 0.082, 0.2391, 0.6022], ["H", "4a", 0.0162, 0.331, 0.8244], ["H", "4a", 0.0224, 0.3215, 0.327], ["H", "4a", 0.0939, 0.2109, 0.7161], ["H", "4a", 0.11, 0.2065, 0.5075], ["H", "4a", 0.4624, 0.0825, 0.1946], ["H", "4a", 0.4701, 0.0871, 0.9118], ["I", "4a", 0.0559, 0.2121, 0.0782], ["I", "4a", 0.2828, 0.0477, 0.5056], ["I", "4a", 0.295, 0.4504, 0.1498]], "relaxed_in": "r²SCAN+rVV10", "starting_structure": "a calculated one from the Materials Project"}, "ground_state": {"method": "r²SCAN+rVV10", "program": "our DFT code", "energy_above_hull_meV_per_atom": 14, "magnetic_order": "none"}, "notes_on_the_results": {"notes": ["What a shell has below the lowest energy that is counted, as in the 2s bands of N, O and F, is left out, so its count can be short. That limit may run through a band here, so the marks and centres of N 2p and H 1s may depend on it.", "The rest of the states lies in shells that aren't named, such as most elements' outer s, or in no orbital, as between the atoms. At the conduction-band bottom it is so large that the named shells are a poor description. Most metals' empty p shells aren't projected on, so their neighbours' counts and shares take in part of that weight."]}, "run_times": {"this_property": ["Our DFT code, r²SCAN+rVV10 single point with density of states (28 atoms, 4×4×4 k-mesh, 448-point k-mesh for the density of states): 2.0 min on 16 vCPUs (AMD EPYC)."]}}